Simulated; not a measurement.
{"formula": "Ti8WSb2", "space_group": "Immm", "property": "electric field gradients and quadrupole couplings", "method": {"name": "r²SCAN", "program": "dft", "known_error": "In our tests on 74 crystals, none a known magnet or with a U, 83 quadrupole couplings lay typically 10% from the measured ones, but small ones can be far off, and in four salts with nearly degenerate d orbitals Fe's Mössbauer splittings were mostly 1.6 to 3 times too large."}, "notes": ["The gradients are for atoms at rest. Vzz is the tensor's principal value of largest size. A coupling is the size of eQVzz/h, for the isotope's tabulated quadrupole moment Q (Stone, IAEA, INDC(NDS)-0833, 2021). A site's number counts its element's sites in the structure's order.", "Spin–orbit coupling is left out, which can move the gradients at and beside W and Sb. In our tests it moved some heavy elements' by next to nothing, and Bi's in Bi₂Se₃ by over half.", "We haven't compared a gradient at W with measurement, so the known error doesn't cover it.", "The gradients are those of the magnetic state, whose order, uneven filling of the orbitals or slight distortion can give a site a gradient or an asymmetry that the structure's symmetry forbids. Where it makes a site's atoms differ, the largest is given. An NQR line leaves out the hyperfine field of that order, which would split it."], "caution": "Some of these results are doubtful; see the notes after them.", "structure": {"cell": {"a": 4.661, "b": 6.306, "c": 13.449}, "sites": [["Ti", "4g", 0, 0.2504, 0], ["Ti", "4i", 0, 0, 0.1692], ["Ti", "8l", 0, 0.2394, 0.359], ["W", "2b", 0, 0.5, 0.5], ["Sb", "4j", 0.5, 0, 0.3167]], "relaxed_in": "r²SCAN", "starting_structure": "a calculated one from the Alexandria database"}, "values": {"sites": {"Ti1": {"Vzz_1e21_V_per_m2": 2.65, "asymmetry": 0.21, "isotope": "49Ti", "quadrupole_coupling_size_MHz": 15.8, "highest_NQR_line_MHz": 3.37}, "Ti2": {"Vzz_1e21_V_per_m2": 3.03, "asymmetry": 0.33, "isotope": "49Ti", "quadrupole_coupling_size_MHz": 18.1, "highest_NQR_line_MHz": 3.83}, "Ti3": {"Vzz_1e21_V_per_m2": 5.14, "asymmetry": 0.53, "isotope": "49Ti", "quadrupole_coupling_size_MHz": 30.7, "highest_NQR_line_MHz": 6.39}, "W": {"Vzz_1e21_V_per_m2": -30.2, "asymmetry": 0.07}, "Sb": {"Vzz_1e21_V_per_m2": 5.07, "asymmetry": 0.95, "Vzz_axis": "along b (towards a neighbouring Ti)", "isotope": "121Sb", "quadrupole_coupling_size_MHz": 66.5, "highest_NQR_line_MHz": 17.7}}}, "ground_state": {"method": "r²SCAN", "program": "dft", "energy_above_hull_meV_per_atom": 90, "magnetic_order": "antiferromagnetic"}, "notes_on_the_results": {"notes": ["By Löwdin's projections, Sb's p orbital along the axis of Vzz holds 1.29 electrons, and the two across it 1.33 each on average. These counts move charge from anions to cations, so they compare only between sites with like neighbours, and to about 0.03 electron. In our tests an imbalance of under 0.2 electron followed the gradient poorly.", "At Ti1, Ti2, Ti3 and W, a coarser mesh of k-points may change the gradient by up to a quarter, or by 0.04 × 10²¹ V/m² where it is small.", "Where the asymmetry is near 1, Vzz's sign and axis say little.", "The remaining notes are on the crystal's structure and ground state.", "Only some starts reach its moments, and DFT often gives such a metal moments that the real one lacks, so this one's may not be real."]}, "run_times": {"this_property": ["r²SCAN single point with electric field gradients, 2 runs (11 atoms, spin-polarised): 2.6 min (960 k-points) and 2.6 min (480 k-points) on 16 vCPUs (Intel Xeon).", "r²SCAN single point (11 atoms, 480 k-points, spin-polarised): 2.0 min on 16 vCPUs (AMD EPYC).", "Together these used 1.9 vCPU-hours."]}}